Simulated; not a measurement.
{"formula": "Tb3Ni6Ga2", "space_group": "Im-3m", "property": "electric field gradients and quadrupole couplings", "method": {"name": "r²SCAN", "program": "our DFT code", "known_error": "In our tests on 74 crystals, 83 quadrupole couplings of various elements lay typically 10% from the measured ones, and within 25% four times in five, though small ones can be far off."}, "notes": ["The gradients are for atoms at rest. Vzz is the tensor's principal value of largest size. A coupling is the size of eQVzz/h, for the isotope's tabulated quadrupole moment Q (Stone, IAEA, INDC(NDS)-0833, 2021).", "The gradient at Ni is less sure than the known error says. In our repeats of gradients over 0.3 × 10²¹ V/m² that passed our other checks, our DFT code's and VASP's sizes differed by over a quarter at 17 of 48 sites of Ni and 12 of 44 of Ir, against 4% of all others.", "In our tests on five metals of lanthanides with 4f in the core, each relaxed in both codes, our DFT code's and VASP's gradients at atoms other than the lanthanide and Pt differed by up to a quarter, and small ones and their asymmetries by more.", "Any hyperfine field from the 4f moments of Tb is left out.", "The remaining notes are on the crystal's structure and ground state.", "Tb is calculated as trivalent, with its 4f electrons held in the core, so their moment and levels are left out. Its PAW file is pslibrary's, regenerated with an added f projector that was set by agreement with VASP."], "caution": "Some of these results are doubtful; see the notes after them.", "values": {"sites": {"Tb": {"Vzz_1e21_V_per_m2": null}, "Ni": {"Vzz_1e21_V_per_m2": -2.9, "asymmetry": 0.06, "isotope": "61Ni", "quadrupole_coupling_size_MHz": 11.4, "highest_NQR_line_MHz": 5.68}, "Ga": {"Vzz_1e21_V_per_m2": 4.33, "asymmetry": 0.0, "Vzz_axis": "along ⟨111⟩", "isotope": "69Ga", "quadrupole_coupling_size_MHz": 17.9, "highest_NQR_line_MHz": 8.96}}}, "structure": {"cell": {"a": 8.841}, "sites": [["Tb", "12e", 0.2925, 0, 0], ["Ni", "24h", 0, 0.3358, 0.3358], ["Ga", "8c", 0.25, 0.25, 0.25]], "relaxed_in": "r²SCAN", "starting_structure": "a calculated one from the Materials Project"}, "ground_state": {"method": "r²SCAN", "program": "our DFT code", "energy_above_hull_meV_per_atom": 0, "magnetic_order_without_4f_moments": "none"}, "notes_on_the_results": {"notes": ["In 10²¹ V/m², Vzz comes out as +12.2 (asymmetry 0.00) at Tb. That isn't given as a value, since the 4f electrons are frozen as a round shell, which leaves out their own gradient.", "Among the atoms of Ga, Vzz lies along 4 different directions.", "By Löwdin's projections, Ga's p orbital along the axis of Vzz holds 0.90 electrons, and the two across it 0.89 each on average. These counts move charge from anions to cations, so they compare only between sites with like neighbours, and to about 0.03 electron. In our tests an imbalance of under 0.2 electron followed the gradient poorly.", "At Ni, a coarser mesh of k-points may change the gradient by up to a quarter, or by 0.04 × 10²¹ V/m² where it is small."]}, "run_times": {"this_property": ["Our DFT code, r²SCAN single point with electric field gradients (22 atoms, 500 k-points): 14 s on 16 vCPUs (AMD EPYC).", "Our DFT code, r²SCAN single point with electric field gradients (22 atoms, 7×7×7 k-mesh): 42 s on 4 vCPUs (AMD EPYC).", "Our DFT code, r²SCAN single point (22 atoms, 7×7×7 k-mesh): 55 s on 4 vCPUs (AMD EPYC).", "Together these used 10 vCPU-minutes."]}}